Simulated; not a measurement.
{"fragment": "SiI3N(CH3)2", "formula": "SiC2H6NI3", "face": "ZrSi₂(021)", "about": "Part of a network of reactions for the thermal atomic layer deposition of ZrSi2 on itself. The slab was cut from the crystal at rev-vdW-DF2's lattice (a = 3.698, b = 14.789, c = 3.674 Å), and is 8.9 Å thick, with its lowest 56% of atoms held and Si outermost. In rev-vdW-DF2 it had the lowest surface energy, by only 2.8%, of 36 endings of 9 low-index faces that aren't polar, each in its smallest cell, at chemical potentials midway between those of the film's equilibria with its two neighbouring solids. In rev-vdW-DF2's tests of this slab with Cl, CO and an adatom, a finer k-mesh than the energies' moved an energy of adsorption by up to 0.02 eV (1.3%), a wider cell (where the site was the same) by 0.03 eV (2.3%), and more held layers by 0.10 eV (7.1%), where the percentages are of those energies' mean size. By rev-vdW-DF2's static energies this ending would take up more Si even at the film's Si-poor limit, so a lone fragment here binds to a face that would probably be partly covered.", "method": "Plane-wave PAW DFT. rev-vdW-DF2 made the structures and vibrations, from starts that learned potentials proposed, and r²SCAN+rVV10, optB88-vdW and RPBE are single points on those structures. optB88-vdW is close kin to rev-vdW-DF2, so their agreement shows little, and RPBE has no dispersion, so it binds large fragments too weakly. A star marks what is adsorbed. Each fragment is alone in its cell on a clean face, where a film that grows is crowded and rough. Energies are electronic, with no zero-point energy unless they say so. The slab is Zr18Si36, with its lowest 30 atoms held, in a cell of 0.92 nm² by 27.5 Å, with a dipole correction. Its k-mesh is 2×2 shifted for structures and 3×3 for energies, which are extrapolated from a Gaussian smearing of 0.2 eV. Each energy had a search for lower electronic states. rev-vdW-DF2's also tested for a magnet, and the other methods have spin only where it found one. Free molecules and solids were relaxed in rev-vdW-DF2 too, in cells and meshes of their own, and each method has one cutoff for them and the slab. Atoms count as bonded within 1.22 times the sum of their covalent radii plus 0.1 Å, and hollows of different stacking aren't told apart. Wavenumbers are with the slab held still, so by the reduced mass the stretch of a bond to one of its atoms is too low, by up to about half where that atom is much the lighter.", "search": "The learned potential PET-MAD relaxed 112 starts, which were made by bringing the free molecule down onto the face, so a form that lies behind a barrier isn't among them. It then tried 96 changes to the lowest. Another learned potential relaxed 144 more starts. DFT relaxed 5 of the proposed structures.", "known_errors": ["Against 9 binding energies of H, O and small molecules on Ru, Rh and Ir, derived from measurements, the mean absolute error was 0.33 eV (29% of the mean size) in rev-vdW-DF2, 0.49 (43%) in r²SCAN+rVV10, 0.33 (29%) in optB88-vdW and 0.29 (25%) in RPBE. In rev-vdW-DF2, all of them were too strong. RPBE's error is mostly that of NH₃ and two alkanes, which it binds too weakly or not at all. In rev-vdW-DF2, 7 differences between them of over 0.2 eV (0.61 on average) were 25% off, and 100% had the right sign. So rev-vdW-DF2 missed our pass mark (0.2 eV and 25%, with differences under 50% off and 85% right in sign). Trends between faces are barely tested. No measured case had a halogen, a precursor or a large ligand, or was on Mo or a compound.", "A random 75 early fragments were searched again, about three times as hard and from another seed. In rev-vdW-DF2 that found a state over 0.1 eV lower (3% of a mean formation energy) in 6 of them, by at most 0.8 eV. The larger ones among them had had about 50 to 65 starts on PET-MAD, where later ones have 112."], "adsorption_energy_eV": {"reaction": "SiI3N(CH3)2(g) → SiI3N(CH3)2*", "rev-vdW-DF2": -1.07, "r²SCAN+rVV10": -0.99, "optB88-vdW": -1.14, "RPBE": 0.51, "range": "1.65 eV, 178% of their mean size (0.15 eV without RPBE)", "signs": "differ, but only by RPBE's"}, "formation_energy_eV": {"reaction": "2 CH4(g) + NH3(g) + SiH4(g) + 3 HI(g) → SiI3N(CH3)2* + 6 H2(g)", "rev-vdW-DF2": -1.73, "r²SCAN+rVV10": -1.51, "optB88-vdW": -1.9, "RPBE": 0.73, "range": "2.63 eV, 179% of their mean size (0.39 eV without RPBE)", "signs": "differ, but only by RPBE's"}, "desorption": {"about": "Whole, by detailed balance with an ideal gas, assuming that every collision sticks with no barrier, on 15 sites a nm². It may react sooner. The adsorbate's atoms vibrate harmonically on a rigid slab, with imaginary modes and those under 50 cm⁻¹ raised to that, which understates the entropy of what is loosely bound.", "°C": [200, 300, 400], "rev-vdW-DF2_zero_point_change_on_adsorbing_eV": -0.0, "free_energy_of_adsorption_at_10_Pa_eV": {"rev-vdW-DF2": [0.37, 0.65, 0.94], "r²SCAN+rVV10": [0.45, 0.74, 1.03], "optB88-vdW": [0.3, 0.59, 0.87]}, "log10_rate_constant_per_s": {"rev-vdW-DF2": [7.5, 9.3, 10.5], "r²SCAN+rVV10": [8.4, 10.1, 11.2], "optB88-vdW": [6.8, 8.7, 10.1], "range": [1.6, 1.4, 1.1]}, "unbound_at_this_structure_or_too_weakly_bound_for_a_rate_in": ["RPBE"]}, "in_rev-vdW-DF2": {"bonded": "I to 1 Zr (×2)", "bonds_to_the_slab_Å": {"I12–Zr(s)": [3.28], "I13–Zr(s)": [3.28]}, "own_bonds_Å": {"C1–N5": 1.47, "N5–C6": 1.47, "N5–Si10": 1.74, "Si10–I11": 2.5, "Si10–I12": 2.55, "Si10–I13": 2.55}, "bader_charge_e": -0.13, "bader_charges_e": {"C1": 0.31, "N5": -1.44, "C6": 0.31, "Si10": 1.68, "I11": -0.44, "I12": -0.33, "I13": -0.33}, "work_function_eV": {"clean": 4.95, "with_it": 4.21}, "d_band_centre_of_the_bonded_atoms_when_clean_eV": 1.29, "largest_move_of_a_slab_atom_Å": 0.11, "wavenumbers_cm-1": "18 22 32 40 43 49 67 79 88 104 114 118 148 208 211 226 299 374 379 381 643 937 1037 1067 1114 1121 1241 1387 1412 1415 1429 1434 1453 2890 2895 2943 2947 3017 3018", "poses_and_their_eV_above_it_on_the_structures_mesh": [["I to 1 Zr (×2)", 0.0], ["I to 1 Zr", 0.03], ["I to 1 Zr (×2)", 0.1]], "structure_Å": "C1 0.00 0.00 3.03; H2 0.74 -0.50 2.37; H3 0.30 -0.15 4.08; H4 0.01 1.07 2.80; N5 -1.33 -0.57 2.77; C6 -1.36 -2.02 3.03; H7 -1.10 -2.24 4.08; H8 -0.62 -2.51 2.37; H9 -2.35 -2.43 2.80; Si10 -2.75 0.38 3.06; I11 -3.19 0.68 5.50; I12 -2.49 2.67 1.97; I13 -4.77 -0.72 1.97; Zr(s) -1.88 2.03 -1.18; Zr(s) -3.94 -1.04 -1.18"}, "doubts": ["Some of these results are doubtful; see the notes after them."], "notes_on_the_results": {"doubts": ["In DFT 2 of its 5 starts didn't stay whole, and the lowest of those became SiI2N(CH3)2* + I*, so this minimum may be a high and short-lived one, whose energy is no guide to how strongly the face binds it."]}, "run_times": ["a search for a fragment's poses with the learned potential PET-MAD (67 atoms): 818 s on 16 vCPUs (Intel Xeon).", "relaxations with a learned potential, and not DFT (67 atoms): 15 s on one shared H100.", "rev-vdW-DF2 relaxation of a slab, 6 runs (54 to 67 atoms): 18 to 500 s each on 16 vCPUs (AMD EPYC, Intel Xeon).", "rev-vdW-DF2 single point on a slab, with a search for lower electronic states, 4 runs (54 to 67 atoms): 10 to 330 s each on 16 vCPUs (AMD EPYC, Intel Xeon).", "r²SCAN+rVV10 single point on a slab, with a search for lower electronic states, 2 runs (54 to 67 atoms): 85 to 227 s each on 16 vCPUs (Intel Xeon).", "optB88-vdW single point on a slab, with a search for lower electronic states, 2 runs (54 to 67 atoms): 32 to 75 s each on 16 vCPUs (AMD EPYC, Intel Xeon).", "RPBE single point on a slab, with a search for lower electronic states, 2 runs (54 to 67 atoms): 29 to 42 s each on 16 vCPUs (AMD EPYC, Intel Xeon).", "rev-vdW-DF2 force constants of an adsorbate by finite differences in the DFT code, 3 runs (67 atoms): 225 to 394 s each on 16 vCPUs (AMD EPYC, Intel Xeon)."]}